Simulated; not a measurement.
{"formula": "Cd3ZnTe4", "space_group": "I-42m", "property": "vacancy", "of": {"defect": "Cd vacancy", "site": ["Cd", "4d", 0, 0.5, 0.25], "charge": 0}, "method": {"name": "r²SCAN+rVV10 supercell, relaxed in a fixed cell", "program": "dft", "known_error": "In 25 pure metals the vacancy's energy was 0.3 eV from the measured one on average and up to 1.1 eV off, and five vacancies other than O's in compounds with a gap were 0.2 to 1.1 eV too low; no alloy or metallic compound was checked, and of magnetic compounds only two oxides, whose O vacancies were 0.3 and 0.9 eV too high."}, "notes": ["It is in a supercell of 64 atoms that repeats every 12.8 Å.", "In the compound the chemical potential of Cd is at most its element's, and wherever it is lower, the vacancy costs less by as much.", "A hybrid might put the form with bonded anions lowest, since a functional without exact exchange favours holes that are spread out. HSE with 34.5% exact exchange and spin–orbit coupling puts the Te–Te pair of CdTe's Cd vacancy 0.52 eV under the tetrahedral form (Kavanagh et al., arXiv:2103.00984).", "This functional tends to spread holes that may really be localised, with a distortion and a deep level, and no starting structure was made to localise a single one.", "Only the neutral defect was calculated, though in a crystal with a gap a charged one may cost less.", "An element's sites are numbered in the order in which the structure lists them.", "The values leave out spin–orbit coupling.", "The remaining notes are on the crystal's structure and ground state.", "The gap in r²SCAN+rVV10 is typically 20 to 30% too narrow, by our tests.", "With spin–orbit coupling a gap in r²SCAN+rVV10 is usually too narrow, so it needn't be nearer the real one than the gap without."], "structure": {"cell": {"a": 6.409, "c": 12.79}, "sites": [["Cd", "2a", 0, 0, 0], ["Cd", "4d", 0, 0.5, 0.25], ["Zn", "2b", 0, 0, 0.5], ["Te", "8i", 0.2377, 0.2377, 0.3803]], "relaxed_in": "r²SCAN+rVV10", "starting_structure": "a calculated one from the Alexandria database"}, "values": {"formation_energy_with_its_atom_put_in_its_element_eV": 2.7, "the_same_with_no_atom_moved_eV": 3.12, "element_as": "hcp Cd (space group P6_3/mmc)", "change_of_net_moment_muB": 0.0}, "ground_state": {"method": "r²SCAN+rVV10", "program": "dft", "energy_above_hull_meV_per_atom": 4, "magnetic_order": "none"}, "notes_on_the_results": {"notes": ["Of the sites that DFT relaxed, the cheapest is Cd2. The energy with no atom moved is rough, since it adds the gain by relaxing as found on the relaxation's coarser k-points.", "Relaxing moves the nearest atoms: 4 Te by 0.29 Å inwards.", "The crystal's gap in r²SCAN+rVV10 is 1.30 eV, and the vacancy leaves 2.0 holes in the valence band or near it. Electrons or holes crowd the band of so small a cell, and an estimate of that, 0.07 eV, has been taken off the energy.", "The final run's finer k-points raised the vacancy's energy by 0.09 eV, which is included. A learned potential (PET-OMat) gave DFT its first guesses, and found no other low minimum by pushing the atoms around this vacancy. Four further starting structures for DFT had a new bond between two of the vacancy's anions. Those gave no clearly lower form. Also relaxed: Cd1 from its first guess, 0.02 eV higher (its largest move is Te's 0.28 Å); Cd2 from a starting structure with bonded anions, 0.26 eV higher (its largest move is Te's 1.12 Å and its shortest new contact is Te–Te at 2.81 Å); Cd2 from a starting structure with bonded anions, 0.36 eV higher (its largest move is Te's 0.85 Å and its shortest new contact is Te–Te at 2.85 Å); Cd1 from a starting structure with bonded anions, 0.38 eV higher."]}, "run_times": {"this_property": ["The learned potential PET-OMat, relaxations of a supercell with a vacancy (63 atoms, 2 defect positions): 22 s on 16 vCPUs (Intel Xeon).", "r²SCAN+rVV10 relaxation in a fixed cell, 7 runs (4 k-points): from 38 s (63 atoms, 4 steps) to 82 s (63 atoms, 7 steps) on 16 vCPUs (AMD EPYC), summing to 7.1 min.", "r²SCAN+rVV10 single point, 16 runs (63 atoms): from 27 s (4 k-points) to 1.8 min (4 k-points, spin-polarised) on 16 vCPUs (AMD EPYC), summing to 17 min.", "r²SCAN+rVV10 single point, 2 runs (8 atoms): 5 s (32 k-points) and 13 s (128 k-points) on 4 vCPUs.", "Together these used 6.6 vCPU-hours.", "Its runs, timed or not, include those on the perfect crystal, but not any shared ones behind its element's energy."]}}